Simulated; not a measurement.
{"material": "amorphous SiO₂/largely crystalline HfO₂ with an oxide layer of 75% Nd and 25% Sm", "family": "dipole layers between amorphous silica and largely crystalline hafnia", "design": {"dopant": "Sm", "codopant": "Nd", "share": 75}, "added_cations_1e14_per_cm2": {"Nd": 5.44, "Sm": 1.81}, "method": "Learned potentials made this structure. NEP89 quenched the two films, and PET-MAD relaxed them, and then, with every mass set to 25 u, melted the middle of the stack at 5000 K, held it at 3200 K for 4.5 ps, cooled it to 1400 K in 9 ps and then to 100 K, and relaxed it. r²SCAN in our DFT code at 500 eV (PAW, Γ point, dipole correction) then relaxed it for up to 12 steps, towards 0.12 eV/Å. Atoms tagged 0 stayed where the potentials put them, and those tagged 2 moved as one body. The undoped stacks' and crystalline oxides' values were calculated beforehand in our DFT code, with the same PAW files. A threshold shift is the vacuum step of a blank, which is the same stack with a layer of HfO₂, less this stack's. The learned potential is poor for open 4f shells, so it melted La in place of Nd, and only the DFT relaxation tells the two apart. There Nd is trivalent, with its 4f electrons held in the core, so their levels are left out of the gap. The learned potential is poor for open 4f shells, so it melted Y in place of Sm, and only the DFT relaxation tells the two apart. There Sm is trivalent, with its 4f electrons held in the core, so their levels are left out of the gap.", "check_against_measurements": "This method missed its check: for six elements, differences between mean shifts were 0.32 V off, where 0.25 was allowed and predicting no change gives 0.44. That supports a large change's direction, and not its size. The other quantities are unchecked. No measured shift was compared for Nd. No measured shift was compared for Sm.", "limits": "There is no silicon channel, gate metal or fixed charge, and the layer was put at the interface by hand. The potentials have no explicit long-range electrostatics. PET-MAD's energies favour large dipoles more than r²SCAN's do, so it probably exaggerates differences between layers. The slab's free faces can set its gap. The melt's height is fixed by an assumed volume for each oxide, which the added thickness mostly repeats.", "note": "This is one small glass. Its step scatters from glass to glass by 0.6 to 1.2 V, depending on the layer, so only the mean of many is a prediction. A state's shares are as our DFT code divides it among the atoms, and another division would give other shares.", "caution": "Some of these results are doubtful; see the notes after them.", "zero_of_the_shifts": "The blank only adds HfO₂ to HfO₂, which should shift nothing, yet its vacuum step lies 0.26 ± 0.05 V from that of the stack with no layer, for an unknown cause. So the zero of these shifts is unsure by about that much, and those from the blank were mostly more negative than the measured ones.", "threshold_shift_of_all_cells_V": {"mean": -0.48, "standard_error": 0.07, "cells": 128, "mean_from_the_stack_with_no_layer": -0.215}, "r2SCAN": {"vacuum_step_hafnia_less_silica_eV": 0.302, "slab_gap_eV": 3.362, "highest_filled_state_shares": {"Si": 0.0, "O": 0.95, "Hf": 0.04, "Nd": 0.0, "Sm": 0.0}, "lowest_empty_state_shares": {"Si": 0.07, "O": 0.52, "Hf": 0.0, "Nd": 0.37, "Sm": 0.02}, "threshold_shift_V": -2.384, "largest_force_left_eV_per_angstrom": 0.584, "dopants": {"Nd": {"effective_coordination_number": 5.32, "oxygen_bond_angstrom": 2.377, "share_of_its_oxygens_on_Si": 0.48, "share_of_its_oxygens_on_Hf": 0.52}, "Sm": {"effective_coordination_number": 6.1, "oxygen_bond_angstrom": 2.347, "share_of_its_oxygens_on_Si": 0.29, "share_of_its_oxygens_on_Hf": 0.64}}, "Si_O_Si_bridges": 42, "oxygens_on_one_Si": 12, "O_O_bonds": 0}, "structure_from_the_learned_potentials": {"cell_angstrom": [10.5, 10.5, 29.0], "elements": "Si Si Si O O Si O Si O O O O O Si O Si O Si O O O Si O O Si O O O O O Si Si Si O Si Si O Si O O O O Si O Si O O O O O Si Si O O O Si Si O O O Si O O Si O O O O O O O O Hf O O O Hf O O O O O O O O O O O Hf Hf O O O O Hf O Hf Hf Hf Hf Hf O O O O Hf O Hf O Hf Hf O O O O Hf O O Hf O Hf Hf Hf O O Hf Hf O Hf Hf O O O O Hf O O O O O O O O O O O Nd Nd O Sm O O Nd O O O Sm O Nd O O O Nd Nd", "tags": "10000010011110101010001000001111110011000001101000111111111011110110100012221221221222211111122111212121121212221121112221122111221221211122122111111111111111111111", "positions_angstrom": [[5.996, 4.422, 12.832], [4.351, 6.326, 8.78], [2.448, 8.462, 7.931], [2.838, 4.144, 6.091], [7.627, 9.33, 5.233], [5.653, 1.527, 7.681], [5.18, 0.76, 9.051], [7.677, 0.293, 5.928], [6.146, 0.677, 6.361], [2.169, 0.287, 13.222], [0.857, 3.292, 14.594], [3.965, 6.57, 10.35], [5.704, 5.601, 13.889], [7.079, 5.138, 6.034], [0.571, 5.918, 14.381], [1.261, 4.443, 6.341], [2.467, 4.113, 10.198], [0.442, 7.311, 6.282], [4.726, 9.133, 10.531], [1.574, 8.473, 6.548], [0.241, 3.421, 5.54], [9.214, 2.897, 5.856], [8.563, 7.074, 12.382], [8.537, 1.519, 5.197], [8.112, 7.9, 5.864], [5.745, 7.101, 8.622], [7.882, 7.853, 7.484], [10.353, 6.924, 7.733], [10.398, 3.434, 10.232], [7.976, 9.572, 12.001], [0.187, 7.372, 9.353], [10.335, 4.549, 14.828], [9.255, 8.557, 11.991], [0.532, 5.949, 10.038], [7.291, 6.694, 8.474], [4.309, 4.074, 6.77], [6.195, 7.274, 11.537], [7.744, 3.313, 14.846], [3.362, 9.729, 8.279], [4.557, 2.524, 7.082], [8.149, 4.062, 5.472], [8.451, 0.153, 7.346], [8.473, 1.536, 8.214], [9.858, 8.267, 10.477], [4.033, 10.275, 9.624], [7.405, 5.312, 7.625], [1.467, 8.358, 9.206], [3.285, 7.091, 7.846], [7.002, 2.208, 8.284], [9.685, 7.836, 5.429], [4.606, 7.705, 11.34], [7.535, 6.346, 11.376], [8.049, 6.446, 9.853], [4.828, 3.892, 11.803], [8.833, 2.011, 12.087], [9.842, 2.041, 10.837], [2.198, 1.114, 11.859], [9.062, 1.218, 9.67], [0.628, 1.183, 11.381], [4.376, 4.826, 8.204], [3.161, 4.037, 11.7], [7.193, 4.847, 11.784], [2.717, 2.576, 12.257], [0.991, 4.46, 9.586], [0.984, 4.418, 7.961], [3.057, 0.582, 10.599], [4.115, 7.914, 12.834], [9.368, 2.627, 7.454], [10.153, 8.994, 13.268], [7.318, 6.586, 5.299], [1.026, 5.926, 5.703], [5.529, 4.662, 5.844], [1.232, 9.814, 19.616], [3.702, 6.324, 21.98], [6.189, 1.078, 23.739], [3.702, 9.824, 21.982], [6.294, 2.812, 19.692], [6.232, 6.325, 21.783], [0.985, 6.32, 21.804], [5.065, 4.66, 20.119], [6.188, 4.576, 23.737], [3.39, 1.071, 23.8], [2.379, 1.079, 19.906], [8.629, 8.072, 23.803], [0.944, 4.571, 23.76], [6.189, 8.081, 23.733], [8.959, 2.818, 21.988], [5.152, 7.591, 15.588], [6.488, 9.861, 19.562], [6.4, 6.294, 19.651], [10.344, 8.12, 20.237], [10.175, 2.951, 18.211], [8.299, 1.852, 15.268], [6.231, 9.831, 21.779], [2.241, 6.322, 23.383], [7.813, 6.481, 17.925], [1.336, 6.339, 19.688], [2.112, 2.512, 16.074], [10.076, 1.069, 22.283], [6.594, 6.21, 16.239], [7.482, 9.823, 23.367], [5.125, 7.964, 19.988], [0.986, 9.823, 21.802], [7.476, 1.256, 19.307], [10.308, 4.665, 20.115], [2.241, 2.82, 23.383], [3.228, 4.273, 16.189], [10.074, 4.569, 22.285], [2.609, 6.254, 18.03], [7.482, 6.322, 23.37], [2.241, 9.822, 23.384], [8.958, 9.82, 21.986], [5.265, 6.031, 17.899], [2.339, 8.088, 19.877], [6.234, 2.821, 21.78], [9.039, 8.072, 18.706], [2.33, 4.478, 19.804], [7.592, 8.006, 20.076], [7.482, 2.819, 23.369], [3.389, 8.072, 23.799], [4.82, 4.574, 22.264], [3.799, 1.002, 18.405], [9.298, 4.762, 18.296], [0.986, 2.816, 21.801], [3.704, 2.823, 21.984], [3.68, 4.522, 18.253], [1.073, 2.728, 19.712], [10.357, 0.997, 20.066], [4.819, 8.076, 22.261], [4.822, 1.074, 22.263], [5.755, 10.191, 13.682], [0.945, 8.073, 23.76], [8.628, 4.569, 23.801], [3.595, 1.243, 16.138], [10.075, 8.072, 22.285], [4.97, 2.818, 18.201], [7.566, 4.383, 19.346], [10.385, 6.519, 18.227], [0.946, 1.073, 23.76], [8.632, 1.068, 23.802], [7.81, 9.52, 18.018], [8.959, 6.321, 21.991], [3.388, 4.573, 23.798], [5.146, 9.963, 18.082], [7.887, 7.361, 15.247], [0.669, 1.003, 15.95], [9.16, 0.93, 17.634], [3.585, 9.809, 14.853], [2.568, 9.912, 18.01], [3.806, 8.089, 18.199], [2.14, 8.118, 15.358], [8.941, 4.132, 14.064], [10.422, 7.778, 15.43], [10.422, 9.432, 18.0], [2.724, 5.217, 12.626], [7.099, 4.25, 16.001], [6.43, 8.103, 13.766], [2.347, 2.695, 18.031], [3.154, 6.106, 14.625], [5.068, 1.034, 20.144], [6.573, 3.088, 13.628], [9.872, 4.801, 16.349], [10.26, 1.04, 13.932], [6.681, 0.932, 12.154]]}, "structure_after_r2SCAN": {"cell_angstrom": [10.5, 10.5, 29.0], "elements": "Si Si Si O O Si O Si O O O O O Si O Si O Si O O O Si O O Si O O O O O Si Si Si O Si Si O Si O O O O Si O Si O O O O O Si Si O O O Si Si O O O Si O O Si O O O O O O O O Hf O O O Hf O O O O O O O O O O O Hf Hf O O O O Hf O Hf Hf Hf Hf Hf O O O O Hf O Hf O Hf Hf O O O O Hf O O Hf O Hf Hf Hf O O Hf Hf O Hf Hf O O O O Hf O O O O O O O O O O O Nd Nd O Sm O O Nd O O O Sm O Nd O O O Nd Nd", "tags": "10000010011110101010001000001111110011000001101000111111111011110110100012221221221222211111122111212121121212221121112221122111221221211122122111111111111111111111", "positions_angstrom": [[5.919, 4.307, 12.679], [4.351, 6.326, 8.78], [2.448, 8.462, 7.931], [2.838, 4.144, 6.091], [7.627, 9.33, 5.233], [5.653, 1.527, 7.681], [5.174, 0.752, 9.035], [7.677, 0.293, 5.928], [6.146, 0.677, 6.361], [2.052, 0.134, 13.143], [0.647, 2.846, 14.003], [3.931, 6.54, 10.332], [5.6, 5.366, 13.848], [7.079, 5.138, 6.034], [0.493, 5.546, 14.386], [1.261, 4.443, 6.341], [2.409, 3.938, 10.135], [0.442, 7.311, 6.282], [4.771, 9.084, 10.493], [1.574, 8.473, 6.548], [0.241, 3.421, 5.54], [9.214, 2.897, 5.856], [8.532, 6.949, 12.385], [8.537, 1.519, 5.197], [8.112, 7.9, 5.864], [5.745, 7.101, 8.622], [7.882, 7.853, 7.484], [10.353, 6.924, 7.733], [10.289, 3.48, 10.213], [8.167, 9.531, 12.225], [0.207, 7.346, 9.358], [10.282, 4.117, 14.569], [9.321, 8.376, 12.056], [0.599, 5.938, 10.034], [7.291, 6.694, 8.474], [4.309, 4.074, 6.77], [6.176, 7.205, 11.513], [7.675, 3.032, 14.62], [3.362, 9.729, 8.279], [4.557, 2.524, 7.082], [8.149, 4.062, 5.472], [8.451, 0.153, 7.346], [8.473, 1.536, 8.214], [9.859, 8.194, 10.506], [4.056, 10.246, 9.623], [7.405, 5.312, 7.625], [1.458, 8.361, 9.198], [3.285, 7.091, 7.846], [7.002, 2.208, 8.284], [9.685, 7.836, 5.429], [4.587, 7.666, 11.314], [7.511, 6.277, 11.342], [8.056, 6.426, 9.839], [4.774, 3.929, 11.603], [8.809, 1.944, 12.031], [9.828, 2.05, 10.809], [2.191, 1.047, 11.844], [9.112, 1.19, 9.627], [0.651, 1.221, 11.302], [4.376, 4.826, 8.204], [3.11, 3.924, 11.627], [7.146, 4.776, 11.706], [2.878, 2.434, 12.239], [0.958, 4.423, 9.58], [0.984, 4.418, 7.961], [3.048, 0.476, 10.602], [4.05, 7.827, 12.787], [9.368, 2.627, 7.454], [10.286, 8.674, 13.303], [7.318, 6.586, 5.299], [1.026, 5.926, 5.703], [5.529, 4.662, 5.844], [0.749, 9.33, 19.218], [3.183, 5.824, 21.543], [5.67, 0.578, 23.302], [3.183, 9.324, 21.545], [5.859, 2.317, 19.275], [5.712, 5.825, 21.345], [0.465, 5.82, 21.366], [4.555, 4.183, 19.695], [5.669, 4.076, 23.3], [2.871, 0.57, 23.363], [1.864, 0.634, 19.552], [8.11, 7.572, 23.366], [0.425, 4.071, 23.322], [5.67, 7.581, 23.295], [8.44, 2.317, 21.551], [4.992, 7.3, 15.454], [5.977, 9.389, 19.119], [5.907, 5.809, 19.276], [9.831, 7.595, 19.77], [9.49, 2.376, 18.02], [8.048, 1.473, 14.745], [5.712, 9.331, 21.341], [1.722, 5.821, 22.946], [7.346, 5.945, 17.705], [0.803, 5.846, 19.224], [1.647, 2.177, 15.731], [9.557, 0.569, 21.846], [6.293, 5.797, 15.98], [6.963, 9.322, 22.93], [4.631, 7.478, 19.546], [0.467, 9.322, 21.365], [6.99, 0.744, 18.877], [9.785, 4.271, 19.62], [1.722, 2.32, 22.946], [2.903, 3.822, 15.81], [9.554, 4.069, 21.848], [2.099, 5.708, 17.586], [6.963, 5.822, 22.933], [1.722, 9.322, 22.946], [8.439, 9.32, 21.549], [4.828, 5.504, 17.458], [1.819, 7.58, 19.418], [5.714, 2.32, 21.343], [8.51, 7.574, 18.264], [1.818, 4.021, 19.468], [7.089, 7.566, 19.663], [6.962, 2.318, 22.932], [2.87, 7.571, 23.362], [4.301, 4.074, 21.826], [3.294, 0.574, 18.034], [8.817, 4.219, 17.8], [0.467, 2.316, 21.364], [3.185, 2.323, 21.547], [3.217, 4.038, 17.938], [0.565, 2.248, 19.307], [9.848, 0.407, 19.594], [4.3, 7.575, 21.824], [4.302, 0.574, 21.826], [5.635, 10.034, 13.771], [0.426, 7.573, 23.323], [8.109, 4.068, 23.364], [3.115, 0.885, 15.848], [9.556, 7.572, 21.848], [4.51, 2.348, 17.811], [7.092, 3.872, 18.969], [9.887, 6.048, 17.619], [0.426, 0.573, 23.323], [8.112, 0.568, 23.364], [7.321, 9.049, 17.586], [8.44, 5.821, 21.554], [2.869, 4.073, 23.361], [4.659, 9.564, 17.592], [7.787, 6.986, 15.31], [0.188, 0.676, 15.717], [8.75, 0.393, 17.297], [3.48, 9.508, 14.681], [2.054, 9.516, 17.647], [3.309, 7.627, 17.685], [2.149, 7.758, 15.377], [8.777, 4.003, 13.916], [10.424, 7.467, 15.486], [9.968, 8.875, 17.488], [2.597, 5.111, 12.496], [7.165, 3.814, 15.955], [6.43, 7.974, 13.816], [1.872, 2.301, 17.696], [2.978, 5.767, 14.577], [4.575, 0.53, 19.722], [6.424, 2.956, 13.467], [10.102, 3.81, 16.125], [10.116, 0.579, 13.613], [6.726, 0.818, 12.409]]}, "notes_on_the_results": {"known_limit": "Where our DFT code holds a lanthanide's 4f shell in the core, it uses pslibrary's PAW files with an added f projector. That projector was set by agreement with VASP, so a repeat in VASP isn't wholly independent. "}, "run_times": ["melt and quench of 2 cells with the learned potential PET-MAD, 64 runs (164 atoms): 2,916 to 4,838 s each on 4 vCPUs (AMD EPYC, Intel Xeon).", "r²SCAN relaxation in our DFT code, 128 runs (164 atoms): 154 to 1,115 s each on 16 vCPUs (AMD EPYC, Intel Xeon).", "HSE06 single point in our DFT code, 4 runs (164 atoms): 474 to 1,267 s each on 16 vCPUs (AMD EPYC, Intel Xeon)."]}